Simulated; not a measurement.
{"material": "amorphous As₅S₇₆Se₁₉", "family": "infrared chalcogenide glasses", "design": {"base": "S", "second": "As", "second_percent": 5, "third": "Se", "third_percent": 19, "fourth": null, "fourth_percent": 0}, "nominal_atomic_percent": {"As": 5.0, "S": 76.0, "Se": 19.0}, "method": "One cell of this glass, which learned potentials quenched from the melt and DFT then relaxed. One cell's values scatter about the glass's. The melts were cooled under a load, which was chosen to bring six trial glasses near their measured densities. So fast a quench leaves more disorder than a real glass has, and the composition may really crystallise or unmix. VASP then calculated the cells in r²SCAN+rVV10 at one k-point, without spin. A cell counts as relaxed if no force is over 0.15 eV/Å. A learned potential proposes how the ions follow a strain or a field, and directions in which it slides are pinned. That can leave one cell's modulus a fifth too high. The moduli are Voigt's averages, an upper bound. Neighbours are counted within 0.4 Å of the sum of their covalent radii but not across four-membered rings, and their means are over the atoms. The mean bond length averages each kind of bond's median. The formation energy is from the elements' crystals and molecules, whose runs had their own cutoff and k-meshes, with no correction. The electrons' responses are plain r²SCAN's. The spectrum is of independent electrons on a finer mesh, with the empty bands raised by HSE06's shift. Tauc's line is fitted where α is 100,000 to 400,000 per cm. The index is at 1550 nm, from that spectrum alone. The index leaves out the defects' absorption, below the Tauc gap or under 0.25 eV in r²SCAN. A nearly gapless cell's index can be a fifth from the others'.", "check_against_measurements": {"summary": "Against measurements on chalcogenide films and glasses, this method's mean error, and its root-mean-square error in a change, were: density 3% low and 4% (32 cases, and 1 with no value); Young's modulus 14% low and 20% (32 cases); index 7% high and 11% (18 cases); dielectric constant κ 4% high and 24% (8 cases, and 2 with no value); Tauc gap 22% low and 29% (27 cases). Over amorphous materials of all sorts, they were 1% high and 2% for 50 bond lengths, and 1% high and 13% for 53 coordination numbers. Between like materials the Tauc gap did no better than predicting no change. There were too few cases to judge dielectric constant κ. No formation energy or thermal conductivity was compared.", "properties": {"density": {"bar": "met", "least_change_taken_as_resolved": "10%"}, "Young's modulus": {"bar": "missed, with an error in a change of 20%, against a bar of 13% and 44% for predicting no change", "least_change_taken_as_resolved": "22%"}, "refractive index": {"bar": "missed, with an error in a change of 11%, against a bar of 3.5% and 22% for predicting no change", "least_change_taken_as_resolved": "13%"}, "mean bond length": {"bar": "missed, with an error in a change of 2.7% among films, against a bar of 2% and 22% for predicting no change", "least_change_taken_as_resolved": "4%"}, "mean coordination number": {"bar": "missed, with an error in a change of 13% (15% among films), against a bar of 10% and 69% for predicting no change", "least_change_taken_as_resolved": "17%"}}, "failed": {"Tauc gap, between like materials": "an error in a change of 29%, against a bar of 9% and 24% for predicting no change"}}, "atoms_in_the_cell": {"As": 6, "S": 77, "Se": 19}, "density_g_per_cm3": 2.552, "youngs_modulus_gpa": 9.657, "mean_coordination": 2.059, "mean_bond_length_angstrom": 2.15, "formation_energy_ev_per_atom": 0.079, "static_dielectric_constant": 5.294, "refractive_index": 2.156, "bulk_modulus_gpa": 7.764, "shear_modulus_gpa": 3.735, "electronic_dielectric_constant": 4.771, "hse06_gap_between_levels_at_gamma_ev": 2.496, "failures": [], "structure_from_the_learned_potential": {"cubic_cell_side_angstrom": 14.193, "positions_angstrom": {"As": [[6.78, 11.603, 5.429], [2.788, 10.53, 1.919], [9.959, 4.091, 13.194], [1.775, 3.467, 13.155], [13.151, 1.821, 6.405], [13.001, 7.05, 3.371]], "S": [[4.318, 9.214, 10.499], [8.11, 3.091, 8.218], [6.294, 3.126, 7.367], [5.189, 6.147, 1.521], [5.699, 0.539, 5.484], [12.357, 3.169, 9.623], [2.704, 13.933, 7.431], [6.572, 0.268, 10.149], [8.867, 5.225, 0.692], [10.231, 11.149, 0.619], [8.287, 6.364, 4.343], [11.002, 0.172, 10.396], [12.509, 0.406, 13.988], [10.677, 10.318, 10.725], [1.285, 2.644, 2.069], [13.918, 8.997, 9.562], [4.109, 6.01, 8.474], [9.618, 13.601, 9.064], [8.392, 11.595, 3.783], [6.945, 2.513, 13.181], [4.712, 13.751, 10.448], [1.423, 7.364, 6.952], [3.633, 10.803, 7.629], [6.542, 2.381, 5.429], [10.721, 2.206, 10.48], [4.564, 11.848, 2.422], [12.099, 4.387, 13.769], [4.002, 4.157, 13.01], [13.092, 14.04, 3.086], [7.882, 13.599, 14.073], [8.178, 10.425, 6.743], [1.147, 4.374, 0.959], [9.792, 9.127, 12.262], [1.39, 8.344, 12.386], [12.546, 8.453, 5.107], [10.988, 7.452, 5.945], [10.742, 9.427, 1.562], [7.486, 9.986, 2.888], [9.086, 4.838, 7.479], [4.527, 13.588, 12.497], [9.994, 2.357, 5.136], [4.227, 5.633, 11.686], [2.968, 1.743, 7.21], [10.425, 5.78, 1.936], [4.212, 4.558, 9.82], [4.553, 2.851, 2.205], [12.399, 8.627, 0.598], [13.91, 8.626, 2.002], [1.224, 13.117, 10.812], [11.658, 0.128, 1.624], [4.218, 11.568, 12.862], [8.24, 1.629, 2.509], [0.397, 5.698, 6.062], [3.422, 6.875, 2.131], [1.55, 13.231, 5.826], [1.566, 12.436, 2.017], [2.075, 6.732, 8.709], [12.992, 13.061, 7.939], [7.064, 3.327, 11.311], [7.006, 13.535, 6.592], [0.414, 6.745, 13.176], [2.339, 9.566, 3.954], [12.065, 3.446, 7.641], [14.118, 9.536, 11.53], [2.834, 2.857, 3.384], [2.942, 10.317, 9.595], [11.97, 2.713, 4.666], [7.871, 6.401, 7.726], [11.835, 14.158, 6.677], [7.55, 5.315, 11.452], [8.823, 10.457, 13.398], [0.722, 5.965, 4.097], [1.824, 2.337, 10.241], [5.609, 4.515, 2.747], [12.372, 7.684, 9.419], [9.448, 7.981, 4.572], [1.557, 2.819, 8.263]], "Se": [[13.764, 11.954, 2.959], [5.76, 10.471, 11.764], [6.802, 9.727, 8.329], [4.892, 9.11, 7.086], [6.832, 0.239, 1.745], [4.05, 8.22, 3.895], [13.065, 12.547, 13.264], [0.188, 11.792, 6.784], [0.209, 0.842, 10.588], [9.765, 5.518, 11.268], [6.16, 10.789, 1.31], [6.634, 6.518, 5.83], [11.726, 4.016, 1.73], [8.051, 12.701, 10.297], [10.6, 9.03, 8.992], [9.427, 0.517, 4.113], [0.673, 5.046, 11.747], [8.814, 1.249, 13.368], [1.164, 12.811, 13.029]]}}, "structure_relaxed_by_dft": {"cubic_cell_side_angstrom": 14.22, "positions_angstrom": {"As": [[7.021, 11.721, 5.405], [2.892, 10.564, 1.898], [9.859, 4.093, 13.305], [1.565, 3.546, 13.12], [13.194, 1.768, 6.639], [13.067, 7.021, 3.334]], "S": [[4.55, 9.094, 10.485], [8.207, 3.232, 8.346], [6.394, 3.229, 7.48], [5.073, 5.841, 1.754], [5.877, 0.534, 5.726], [12.317, 3.128, 9.859], [2.703, 13.953, 7.381], [6.606, 0.223, 10.05], [8.771, 5.254, 0.803], [10.443, 11.246, 0.525], [8.316, 6.381, 4.378], [11.02, 0.114, 10.607], [12.725, 0.483, 13.946], [10.46, 10.191, 10.715], [0.999, 2.645, 1.939], [13.845, 9.036, 9.551], [4.068, 6.106, 8.548], [9.735, 13.565, 9.181], [8.581, 11.632, 3.697], [6.8, 2.492, 13.178], [4.756, 13.712, 10.299], [1.352, 7.361, 6.93], [3.745, 10.794, 7.709], [6.653, 2.391, 5.58], [10.689, 2.154, 10.671], [4.625, 11.928, 2.411], [12.013, 4.353, 13.881], [3.857, 4.082, 12.988], [13.25, 14.016, 3.012], [7.701, 13.689, 0.049], [8.326, 10.43, 6.723], [1.001, 4.45, 0.921], [9.56, 9.134, 12.343], [1.331, 8.524, 12.357], [12.607, 8.435, 5.066], [11.017, 7.462, 5.866], [10.848, 9.57, 1.578], [7.567, 10.068, 2.853], [9.186, 4.925, 7.555], [4.585, 13.521, 12.369], [10.214, 2.472, 5.195], [4.125, 5.638, 11.778], [3.184, 1.68, 7.223], [10.349, 5.74, 2.006], [4.17, 4.633, 9.865], [4.254, 2.634, 2.582], [12.36, 8.558, 0.576], [13.949, 8.566, 1.89], [1.268, 13.201, 10.579], [11.851, 0.187, 1.542], [4.266, 11.526, 12.751], [8.343, 1.809, 2.553], [0.369, 5.683, 6.027], [3.368, 6.833, 2.113], [1.495, 13.376, 5.731], [1.581, 12.421, 1.77], [2.004, 6.74, 8.689], [12.969, 12.952, 7.859], [6.973, 3.349, 11.345], [7.338, 13.572, 6.635], [0.471, 6.901, 13.226], [2.353, 9.602, 3.932], [12.066, 3.392, 7.858], [14.009, 9.612, 11.518], [2.357, 2.774, 3.443], [3.112, 10.135, 9.621], [12.229, 2.782, 4.836], [7.953, 6.489, 7.779], [11.812, 14.161, 6.701], [7.488, 5.317, 11.589], [8.876, 10.642, 13.465], [0.777, 5.959, 4.084], [1.761, 2.421, 10.121], [5.242, 4.32, 3.171], [12.394, 7.62, 9.463], [9.461, 8.023, 4.524], [1.764, 2.895, 8.139]], "Se": [[13.837, 11.909, 2.729], [5.91, 10.372, 11.873], [6.898, 9.786, 8.273], [4.986, 9.137, 7.005], [6.842, 0.415, 2.007], [4.074, 8.272, 3.769], [13.206, 12.643, 13.166], [0.196, 11.848, 6.586], [0.167, 0.861, 10.317], [9.723, 5.527, 11.371], [6.256, 10.933, 1.289], [6.698, 6.548, 5.898], [11.602, 3.934, 1.801], [8.043, 12.67, 10.227], [10.499, 8.807, 9.064], [9.637, 0.694, 4.072], [0.585, 5.224, 11.742], [8.67, 1.201, 13.424], [1.264, 12.897, 12.795]]}}, "run_times": ["melt and quench on a learned NEP in LAMMPS, and an anneal on PET-MAD-S 1.6, 6 runs (98 to 102 atoms): 824 to 909 s each on 4 vCPUs (Intel Xeon).", "r²SCAN+rVV10 relaxation in VASP, 6 runs (98 to 102 atoms): 722 to 7,312 s each on 16 vCPUs (AMD EPYC).", "r²SCAN response to a field in VASP, 4 runs (98 to 102 atoms): 1,031 to 2,637 s each on 16 vCPUs (AMD EPYC, Intel Xeon).", "r²SCAN+rVV10 force constants in VASP, 4 runs (98 to 102 atoms): 616 to 711 s each on 16 vCPUs (AMD EPYC).", "r²SCAN+rVV10 elastic constants in VASP, 5 runs (98 to 102 atoms): 942 to 2,090 s each on 16 vCPUs (AMD EPYC, Intel Xeon).", "HSE06 levels in VASP, 4 runs (98 to 102 atoms): 188 to 350 s each on 16 vCPUs (AMD EPYC, Intel Xeon).", "r²SCAN optical spectrum in VASP, 4 runs (98 to 102 atoms): 654 to 894 s each on 16 vCPUs (AMD EPYC).", "r²SCAN+rVV10 elastic constants in VASP, with no result: 1,696 s on 16 vCPUs (AMD EPYC)."]}